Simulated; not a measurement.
{"formula": "BaSrSnSe4", "space_group": "Ama2", "property": "refractive index and optical absorption", "method": {"name": "r²SCAN+rVV10 by independent particles, moved to HSE06's gap, without excitons, local fields, phonons or spin–orbit coupling", "program": "dft", "known_error": "In our tests on 54 crystals with direct gaps over 1.2 eV, it missed the refractive index measured below the gap by 3% on average, while Abbe numbers were about a quarter too high, and absorption near the edge was often only half the measured."}, "notes": ["The onsets share the error of HSE06's gap. In our tests on 150 semiconductors to which it gave 1 to 4 eV, HSE06 missed the measured gap by 0.3 eV on average, and was up to about 1 eV too narrow in ionic ones.", "The remaining notes are on the crystal's structure and ground state.", "The gap in r²SCAN+rVV10 is typically 20 to 30% too narrow, by our tests.", "With spin–orbit coupling a gap in r²SCAN+rVV10 is usually too narrow, so it needn't be nearer the real one than the gap without."], "caution": "Some of these results are doubtful; see the notes after them.", "structure": {"cell": {"a": 10.942, "b": 10.936, "c": 7.542}, "sites": [["Ba", "4a", 0, 0, 0], ["Sr", "4b", 0.25, 0.1944, 0.4575], ["Sn", "4b", 0.25, 0.2788, 0.9792], ["Se", "4b", 0.25, 0.0758, 0.8113], ["Se", "4b", 0.25, 0.4396, 0.7395], ["Se", "8c", 0.0605, 0.2785, 0.1739]], "relaxed_in": "r²SCAN+rVV10", "starting_structure": "a calculated one, made by putting other elements into a structure from the Materials Project or the Crystallography Open Database and relaxing it with the learned potential PET-OMat"}, "values": {"refractive_index_at_long_wavelengths": 2.37, "electronic_permittivity": 5.61, "refractive_index_at_589_nm": 2.55, "refractive_index_at_589_nm_by_polarisation": {"along a": 2.55, "along b": 2.5, "along c": 2.6}, "birefringence_at_long_wavelengths": 0.08, "birefringence_at_589_nm": 0.099, "abbe_number": 8.6, "onset_of_direct_absorption_at_1_per_μm_eV": 2.9, "onset_above_band_gap_eV": 0.04, "onset_of_direct_absorption_at_10_per_μm_eV": 3.26, "direct_absorption_at_589_nm_per_μm": 0, "efficiency_of_an_ideal_solar_cell_0.5_μm_thick_by_direct_absorption_percent": 5.7}, "ground_state": {"method": "r²SCAN+rVV10", "program": "dft", "energy_above_hull_meV_per_atom": 20, "magnetic_order": "none"}, "notes_on_the_results": {"notes": ["Every transition is moved up by 0.47 eV, which makes the least direct gap 2.86 eV, as in HSE06. That is also its band gap.", "The transition across r²SCAN+rVV10's least direct gap, at Γ, is allowed: its Kane energy 2|p|²/m is 3.98 eV, as a mean over polarisations (6.3 along a, 5.6 along b and 0.00 along c). That is summed over the 2 transitions within about 0.03 eV of the lowest.", "Some polarisation reaches 1 per μm at 2.88 eV, and at 3.04 eV all of them do, a spread of 0.16 eV. By axis, it is first reached at 2.89 eV along a, 2.88 eV along b and 3.04 eV along c.", "Up to 10 eV, the mean ε₂, smoothed, has peaks of 7.3 at 3.6 eV and 10 at 5.9 eV.", "Sunlight (AM1.5G) offers 2.6 mA/cm² above the band gap of 2.86 eV, of which a film 500 nm thick on a mirror, with no reflection at its front, absorbs 2.4. With only the radiative loss of a perfect absorber with that gap, a film's efficiency would be 5.7%.", "Spin–orbit coupling, which is left out, narrows the least direct gap by 0.14 eV, and may move the onsets by as much. The Abbe number would be lower, with the edge so near to blue light."]}, "run_times": {"this_property": ["HSE06 single point (14 atoms, 32 k-points): 37 s on 16 vCPUs (AMD EPYC).", "r²SCAN+rVV10 single point with independent-particle optics, 2 runs (14 atoms, 48 k-points): 82 s (1 k-point for the optics, 48 empty bands) and 17 min (99 empty bands) on 4 vCPUs (AMD EPYC).", "Together these used 83 vCPU-minutes."]}}